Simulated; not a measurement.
{"material": "amorphous Al₆₂Nb₃₈ oxide", "family": "amorphous high-κ oxides", "design": {"base": "Al", "second": "Nb", "second_percent": 38, "third": null, "third_percent": 0, "fourth": null, "fourth_percent": 0, "nitrogen": 0}, "nominal_atomic_percent": {"Al": 21.53, "Nb": 13.19, "O": 65.28}, "method": "One cell of this glass, which learned potentials quenched from the melt and DFT then relaxed. One cell's values scatter about the glass's. Springs kept the hot anions from pairing. So fast a quench leaves more disorder than a real glass has, and the composition may really crystallise or unmix. VASP then calculated the cells in r²SCAN+rVV10 at one k-point, without spin. A cell counts as relaxed if no force is over 0.15 eV/Å. A learned potential proposes how the ions follow a strain or a field, and directions in which it slides are pinned. That can leave one cell's modulus a fifth too high. The moduli are Voigt's averages, an upper bound. Neighbours are counted within 1.32 times the cation's usual distance to its three nearest anions, and their means are over the cations. The mean bond length averages each kind of bond's median. The formation energy is from the elements' crystals and molecules, whose runs had their own cutoff and k-meshes, with no correction. The electrons' responses are plain r²SCAN's. The spectrum is of independent electrons on a finer mesh, with the empty bands raised by HSE06's shift. Tauc's line is fitted where α is 30,000 to 200,000 per cm, and no gap is given where it ends well below the cells' lowest transitions. The index is at 633 nm, from ε∞ in a finite field, with that spectrum's dispersion.", "check_against_measurements": {"summary": "Against measurements on dense films and bulk glasses of oxides and oxynitrides, this method's mean error, and its root-mean-square error in a change, were: density 1% low and 5% (45 cases); Young's modulus 18% low and 21% (29 cases); index 1% high and 3% (34 cases); dielectric constant κ 3% low and 37% (76 cases); Tauc gap 13% low and 23% (31 cases, and 1 with no value). Over amorphous materials of all sorts, they were 1% high and 2% for 50 bond lengths, and 1% high and 13% for 53 coordination numbers. No formation energy or thermal conductivity was compared.", "properties": {"density": {"bar": "met", "least_change_taken_as_resolved": "12%"}, "Young's modulus": {"bar": "missed, with an error in a change of 21% (23% among films), against a bar of 11% and 64% for predicting no change", "least_change_taken_as_resolved": "26%"}, "refractive index": {"bar": "missed, with an error in a change of 4.1% among films, against a bar of 3.5% and 19% for predicting no change", "least_change_taken_as_resolved": "7%"}, "dielectric constant κ": {"bar": "missed, with an error in a change of 37% (45% among films), against a bar of 15% and 90% for predicting no change", "least_change_taken_as_resolved": "57%"}, "Tauc gap": {"bar": "missed, with an error in a change of 23%, against a bar of 9% and 39% for predicting no change", "least_change_taken_as_resolved": "26%"}, "mean bond length": {"bar": "missed, with an error in a change of 2.7% among films, against a bar of 2% and 22% for predicting no change", "least_change_taken_as_resolved": "4%"}, "mean coordination number": {"bar": "missed, with an error in a change of 13% (15% among films), against a bar of 10% and 69% for predicting no change", "least_change_taken_as_resolved": "17%"}}}, "atoms_in_the_cell": {"Al": 21, "Nb": 13, "O": 64}, "density_g_per_cm3": 3.844, "youngs_modulus_gpa": 108.962, "mean_coordination": 4.971, "mean_bond_length_angstrom": 1.891, "formation_energy_ev_per_atom": -3.026, "static_dielectric_constant": 13.118, "refractive_index": 1.916, "tauc_gap_ev": 4.183, "bulk_modulus_gpa": 81.657, "shear_modulus_gpa": 42.643, "electronic_dielectric_constant": 3.537, "hse06_gap_between_levels_at_gamma_ev": 4.406, "failures": [], "structure_from_the_learned_potential": {"cubic_cell_side_angstrom": 10.656, "positions_angstrom": {"Al": [[7.477, 2.125, 6.754], [0.006, 5.142, 4.549], [9.836, 2.373, 4.85], [10.111, 5.859, 1.739], [0.906, 4.279, 9.993], [3.627, 1.483, 3.035], [9.202, 10.245, 7.957], [0.452, 10.463, 1.42], [1.557, 8.007, 2.562], [7.748, 4.984, 2.503], [6.721, 1.862, 2.115], [6.228, 7.683, 1.931], [1.615, 0.062, 4.467], [1.147, 0.024, 7.468], [8.394, 3.834, 0.214], [8.643, 7.052, 4.171], [9.797, 4.33, 7.361], [2.978, 5.174, 3.169], [10.552, 8.406, 5.634], [2.643, 7.371, 5.307], [9.546, 2.054, 8.994]], "Nb": [[5.421, 3.543, 4.717], [3.822, 1.551, 7.353], [8.31, 0.004, 4.679], [3.856, 3.682, 0.45], [3.117, 0.031, 10.411], [1.077, 2.937, 2.269], [5.15, 8.871, 8.359], [3.153, 5.301, 7.922], [4.889, 9.359, 4.642], [3.576, 6.868, 10.624], [8.058, 9.87, 10.636], [6.822, 5.875, 6.964], [6.276, 1.717, 9.723]], "O": [[4.407, 4.828, 9.765], [3.186, 3.286, 7.683], [7.183, 3.343, 9.691], [2.253, 6.163, 6.524], [2.059, 0.733, 6.162], [10.247, 3.899, 5.695], [8.232, 0.941, 9.35], [3.565, 10.582, 4.103], [9.473, 10.052, 1.122], [7.716, 0.584, 3.072], [6.611, 9.833, 5.085], [0.582, 4.67, 1.118], [5.229, 8.625, 3.009], [1.375, 4.654, 3.633], [1.552, 8.796, 5.182], [2.121, 5.702, 9.655], [3.572, 0.709, 1.415], [5.434, 2.708, 0.795], [4.583, 10.055, 7.064], [4.316, 1.538, 9.482], [3.817, 7.251, 8.659], [10.246, 6.7, 5.292], [9.111, 8.801, 4.599], [8.103, 2.063, 5.054], [0.51, 1.534, 1.267], [6.247, 10.068, 9.216], [8.602, 5.444, 0.893], [5.251, 6.883, 0.737], [8.181, 0.31, 6.721], [4.023, 4.705, 4.535], [2.175, 3.061, 10.529], [4.442, 2.033, 5.679], [6.422, 7.57, 7.814], [0.601, 4.366, 8.256], [6.447, 4.454, 3.518], [10.569, 9.379, 7.087], [1.433, 10.061, 0.021], [7.399, 6.57, 5.405], [6.626, 3.84, 6.207], [8.809, 9.049, 9.151], [2.413, 7.774, 1.038], [9.301, 5.386, 3.392], [5.989, 1.768, 7.734], [10.535, 0.79, 8.38], [8.886, 2.827, 7.579], [9.895, 3.291, 10.147], [4.871, 5.415, 7.193], [7.149, 8.593, 0.822], [2.546, 0.306, 8.493], [5.377, 2.001, 3.342], [7.82, 3.252, 1.784], [10.317, 0.621, 4.807], [3.172, 3.232, 2.393], [4.276, 7.902, 5.592], [4.078, 9.111, 10.143], [3.423, 5.352, 1.43], [1.236, 9.758, 2.838], [7.429, 6.81, 2.834], [10.626, 7.354, 2.349], [8.458, 5.449, 7.705], [10.186, 2.934, 3.255], [2.588, 6.934, 3.599], [6.818, 0.749, 0.691], [1.888, 1.634, 3.58]]}}, "structure_relaxed_by_dft": {"cubic_cell_side_angstrom": 10.652, "positions_angstrom": {"Al": [[7.483, 2.127, 6.769], [0.012, 5.156, 4.549], [9.822, 2.37, 4.866], [10.125, 5.878, 1.704], [0.913, 4.276, 9.979], [3.621, 1.482, 3.026], [9.173, 10.229, 7.974], [0.458, 10.479, 1.415], [1.577, 8.033, 2.555], [7.768, 4.976, 2.491], [6.719, 1.88, 2.106], [6.19, 7.658, 1.964], [1.602, 0.079, 4.477], [1.136, 10.648, 7.471], [8.376, 3.867, 0.169], [8.612, 7.037, 4.179], [9.795, 4.33, 7.361], [2.979, 5.203, 3.163], [10.529, 8.414, 5.623], [2.618, 7.368, 5.333], [9.546, 2.031, 9.002]], "Nb": [[5.44, 3.533, 4.727], [3.803, 1.524, 7.331], [8.29, 0.001, 4.678], [3.83, 3.689, 0.431], [3.113, 10.651, 10.41], [1.066, 2.951, 2.302], [5.138, 8.862, 8.313], [3.148, 5.286, 7.932], [4.853, 9.349, 4.681], [3.603, 6.891, 10.615], [8.023, 9.873, 0.0], [6.82, 5.848, 6.986], [6.255, 1.719, 9.71]], "O": [[4.412, 4.851, 9.749], [3.189, 3.26, 7.682], [7.17, 3.344, 9.653], [2.242, 6.136, 6.525], [2.07, 0.738, 6.182], [10.223, 3.911, 5.683], [8.22, 0.929, 9.33], [3.551, 10.578, 4.096], [9.459, 10.185, 1.089], [7.731, 0.632, 3.073], [6.601, 9.825, 5.047], [0.591, 4.657, 1.112], [5.161, 8.532, 3.073], [1.386, 4.65, 3.648], [1.542, 8.81, 5.202], [2.127, 5.711, 9.671], [3.561, 0.683, 1.419], [5.413, 2.71, 0.757], [4.599, 10.075, 6.999], [4.3, 1.503, 9.465], [3.81, 7.252, 8.632], [10.236, 6.707, 5.285], [9.096, 8.791, 4.576], [8.086, 2.06, 5.063], [0.613, 1.55, 1.243], [6.234, 10.045, 9.209], [8.611, 5.464, 0.87], [5.306, 6.878, 0.686], [8.17, 0.3, 6.711], [4.067, 4.715, 4.481], [2.196, 3.06, 10.423], [4.455, 2.029, 5.66], [6.407, 7.565, 7.802], [0.614, 4.383, 8.243], [6.551, 4.4, 3.58], [10.538, 9.362, 7.093], [1.435, 10.006, 0.04], [7.407, 6.542, 5.43], [6.643, 3.825, 6.247], [8.773, 9.028, 9.17], [2.492, 7.812, 1.074], [9.332, 5.405, 3.361], [5.993, 1.743, 7.728], [10.534, 0.771, 8.389], [8.916, 2.806, 7.572], [9.886, 3.294, 10.13], [4.867, 5.394, 7.19], [7.147, 8.672, 0.987], [2.542, 0.238, 8.494], [5.366, 2.016, 3.316], [7.804, 3.27, 1.734], [10.325, 0.629, 4.835], [3.153, 3.219, 2.349], [4.246, 7.894, 5.651], [4.092, 9.081, 10.125], [3.443, 5.37, 1.435], [1.219, 9.778, 2.852], [7.396, 6.773, 2.853], [0.006, 7.381, 2.264], [8.452, 5.425, 7.746], [10.154, 2.902, 3.253], [2.56, 6.944, 3.621], [6.795, 0.759, 0.689], [1.894, 1.663, 3.616]]}}, "run_times": ["melt and quench on the learned potential PET-MAD-S 1.6 (with VASP's single points, to correct its pressure), 6 runs (98 atoms): 7,267 to 8,512 s each on 4 vCPUs (AMD EPYC).", "r²SCAN+rVV10 relaxation in VASP, 6 runs (98 atoms): 248 to 604 s each on 16 vCPUs (AMD EPYC, Intel Xeon).", "r²SCAN response to a field in VASP, 4 runs (98 atoms): 1,303 to 3,922 s each on 16 vCPUs (AMD EPYC, Intel Xeon).", "r²SCAN+rVV10 force constants in VASP, 4 runs (98 atoms): 491 to 949 s each on 16 vCPUs (AMD EPYC, Intel Xeon).", "r²SCAN+rVV10 elastic constants in VASP, 6 runs (98 atoms): 669 to 1,033 s each on 16 vCPUs (AMD EPYC, Intel Xeon).", "HSE06 levels in VASP, 4 runs (98 atoms): 130 to 199 s each on 16 vCPUs (AMD EPYC, Intel Xeon).", "r²SCAN optical spectrum in VASP, 4 runs (98 atoms): 419 to 492 s each on 16 vCPUs (AMD EPYC, Intel Xeon).", "r²SCAN response to a field in VASP (again, by damped steps, as the Born charges had missed their sum rule) (98 atoms): 2,553 s on 16 vCPUs (Intel Xeon)."]}